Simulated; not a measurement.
{"formula": "Cu2BeSiTe4", "space_group": "I-42m", "property": "point defect", "of": {"defect": "Be on Cu's site"}, "method": {"name": "HSE06 supercell at one k-point, with the atoms held where r²SCAN+rVV10 left them after a search in PBEsol, and corrected for its size", "program": "VASP 6.6.1, with our DFT code for the band gap and the permittivities, and pydefect 0.10.1 for the correction", "known_error": "This sort of defect wasn't checked systematically, but donors' levels deeper than 0.1 eV were 0.3 eV from measured ones on average, and anion vacancies' 0.5 eV."}, "notes": ["Charges from +1 to −1 were calculated, in a supercell of 48 atoms whose images lie 10.9 Å apart. There, at one mean-value k-point, away from Γ, VASP relaxed eleven defect structures with PBEsol, and then, with r²SCAN+rVV10, the best at each charge that the defect held. A relaxation stops, often at its first step in the second functional, once it is predicted to gain under 4 meV more in the first or 8 meV in the second, and that gain is counted. One that runs out of steps may have up to 50 meV left. The size correction (after Kumagai and Oba) uses a static permittivity of 11.9 to 12.0 by axis.", "Only the nearest neighbours are listed, so longer bonds may be left out.", "A shallow level's depth isn't the hybrid's own, since the model takes its mass and permittivity from the study in r²SCAN.", "The remaining notes are on the crystal's structure and ground state.", "The ground state's two gaps alone don't show whether spin–orbit coupling has inverted the bands.", "r²SCAN+rVV10 puts Cu's and Ag's filled d levels too high, so such a compound's gap is typically 0.6 to 1.1 eV too narrow, and can close.", "With spin–orbit coupling a gap in r²SCAN+rVV10 is usually too narrow, unless the bands are inverted, so it needn't be nearer the real one than the gap without."], "caution": "Some of these results are doubtful; see the notes after them.", "values": {"host_band_gap_eV": 0.82, "stable_charges": [1, 0], "transition_levels": [{"charges": "+1/0", "above_valence_band_eV": 0.79, "below_conduction_band_eV": 0.03, "kind": "shallow donor"}]}, "structure": {"cell": {"a": 5.786, "c": 11.838}, "sites": [["Cu", "4d", 0, 0.5, 0.25], ["Be", "2a", 0, 0, 0], ["Si", "2b", 0, 0, 0.5], ["Te", "8i", 0.244, 0.244, 0.1245]], "relaxed_in": "r²SCAN+rVV10", "starting_structure": "a calculated one, made by putting other elements into a structure from the Materials Project or the Crystallography Open Database and relaxing it with the learned potential PET-OMat"}, "ground_state": {"method": "r²SCAN+rVV10", "program": "our DFT code", "energy_above_hull_meV_per_atom": 33, "magnetic_order": "none"}, "notes_on_the_results": {"notes": ["VASP then ran HSE06 on three of the defect's structures and on the perfect cell, with the atoms held. Those are the states that were stable in r²SCAN or might become so, and the hybrid hasn't tested any other charge. The valence-band top is the perfect cell's highest level, moved by r²SCAN's step from its k-point to the true top, and the gap of 0.8 eV is HSE06's by our DFT code. These values leave out spin–orbit coupling, which narrows the ground state's gap by 0.16 eV.", "As the Fermi level rises through the gap, the defect's charge goes from +1 to 0. (+1/0) is shallow: no deeper state of its electron was found, and a hydrogen-like model with a calculated band mass of 0.27 free-electron masses binds it by roughly 0.026 eV. No negative state was found to be stable in the gap (though the crossing (+1/−1) lies only 0.17 eV inside the conduction band).", "Counting from the valence-band top, the study from r²SCAN+rVV10's energies, in the same gap, has (+1/0) shallow, about 0.026 eV from the conduction-band bottom by a hydrogen-like model.", "At a charge of +1, it has 4 Te at 2.46 Å, where Cu had 4 Te at 2.53 Å.", "At a charge of −1 the extra electrons spread widely from each of the search's usual starting structures that settled in PBEsol, whose conduction band lies too low. So four distorted starting structures were relaxed again at a k-point where that band lies 0.06 eV higher. None gave a settled structure with those electrons localised in the gap. A DX centre isn't ruled out."]}, "run_times": {"this_property": ["Our DFT code, r²SCAN single point, 2 runs (8 atoms): 6 s (75 k-points) and 17 s (200 k-points) on 4 vCPUs.", "Our DFT code, r²SCAN single point with band energies, 3 runs (8 atoms): from 8 s (5×5×5 k-mesh, bands at 4 k-points) to 18 s (147 k-points, bands at 71 k-points) on 4 vCPUs, summing to 35 s.", "Our DFT code, HSE06 single point with band energies (8 atoms, 75 k-points, bands at 3 k-points): 89 s on 16 vCPUs (AMD EPYC).", "Our DFT code, HSE06 single point (8 atoms, 75 k-points): 22 s on 16 vCPUs (AMD EPYC).", "Our DFT code, r²SCAN DFPT Γ-point phonons, permittivity and Born charges with their ground state (8 atoms, 200 k-points, further k-points of its own for the field's response): 2.7 min on 4 vCPUs (AMD EPYC 9R45).", "pydefect, finite-size charge corrections, 15 runs: 1 to 3 s each on 4 vCPUs (AMD EPYC), summing to 29 s.", "Its runs, timed or not, include those on the perfect crystal, and the semilocal search for the defect's structures."]}}